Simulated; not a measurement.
{"formula": "PdPt5Te12", "space_group": "C2/m", "property": "orbital make-up of the electronic states", "method": {"name": "r²SCAN+rVV10, with Löwdin's projections of the states", "program": "our DFT code", "known_error": "In our tests on 61 crystals, our DFT code and VASP agreed within 0.05 eV on a centre and 1 point on a share nine times in ten, but another choice of orbitals often changes a share by 10 to 60% of itself, and typically moves a centre by 0.1 eV, or by 0.3 for an early metal's d and 0.7 for a metal's p."}, "notes": ["Our DFT code projects the states on free atoms' orbitals, made orthogonal by Löwdin's method, and our own script averages over energy, so counts and shares are approximate.", "A shell's centre is the mean energy of the middle 80% of its filled states, over all its element's atoms, and its marks are the means around their 10% and 90% points. Its count includes its share of the bonds, so a formally empty shell has one too.", "Energies are from the Fermi level, and states are counted down to −12 eV, or −17 for Te 5s and Te 5p. A shell may have gaps between its marks, so its centre is a mean and needn't be a level. Weight in a distant band can pull a mark far out, and the centre too.", "Densities of states are of both spins, and are converged to about 5%, except beside narrow peaks and in dips. Those at the Fermi level are averaged over about 0.1 eV, so beside a steep edge they take in its tail.", "The rest of the states lies in shells that aren't named, such as most elements' outer s, or in no orbital, as between the atoms. Most metals' empty p shells aren't projected on, so their neighbours' counts and shares take in part of that weight.", "These states are calculated without spin–orbit coupling, which would split Pt 5d and Te 5p."], "structure": {"cell": {"a": 6.926, "b": 11.992, "c": 11.566, "beta": 101.45}, "sites": [["Pd", "2a", 0, 0, 0], ["Pt", "2d", 0, 0.5, 0.5], ["Pt", "4g", 0, 0.3334, 0], ["Pt", "4h", 0, 0.1666, 0.5], ["Te", "4i", 0.1271, 0, 0.3788], ["Te", "4i", 0.2943, 0, 0.8772], ["Te", "8j", 0.126, 0.3331, 0.3777], ["Te", "8j", 0.2082, 0.1676, 0.123]], "relaxed_in": "r²SCAN+rVV10", "starting_structure": "a calculated one from the Alexandria database"}, "values": {"filled_shells": {"Pd 4d": {"electrons_per_atom": 9.1, "centre_eV": -4.05, "lower_mark_eV": -5.6, "upper_mark_eV": -2.5}, "Pt 5d": {"electrons_per_atom": 8.8, "centre_eV": -4.37, "lower_mark_eV": -6.0, "upper_mark_eV": -2.5}, "Te 5s": {"electrons_per_atom": 1.9, "centre_eV": -11.92, "lower_mark_eV": -13.2, "upper_mark_eV": -7.0}, "Te 5p": {"electrons_per_atom": 4.1, "centre_eV": -3.67, "lower_mark_eV": -6.3, "upper_mark_eV": -1.1}}, "states_at_the_fermi_level_per_eV_per_atom": 0.37, "mean_states_per_eV_per_atom_in_ranges_from_the_fermi_level": {"−1.5 to 0 eV": 0.35, "−0.3 to 0 eV": 0.22, "0 to 0.3 eV": 0.43, "0 to 1.5 eV": 0.63}, "shares_at_the_fermi_level_percent": {"Te 5p": 67, "Pt 5d": 16, "Pd 4d": 9, "Te 5s": 4, "the rest": 5}, "states_at_the_fermi_level_per_eV_per_atom_of_its_element": {"Pd 4d": 0.58, "Pt 5d": 0.21, "Te 5s": 0.021, "Te 5p": 0.37}}, "ground_state": {"method": "r²SCAN+rVV10", "program": "our DFT code", "energy_above_hull_meV_per_atom": 16, "magnetic_order": "none"}, "notes_on_the_results": {"notes": ["Within 1.5 eV of the Fermi level the density of states, per eV and atom and averaged over about 0.1 eV, is highest (0.96) at +1.35 eV. Within 1.5 eV of the Fermi level it is lowest (0.16) at −0.30 eV."]}, "run_times": {"this_property": ["Our DFT code, r²SCAN+rVV10 single point with density of states (18 atoms, 108 k-points, 726-point k-mesh for the density of states): 3.1 min on 16 vCPUs (Intel Xeon)."]}}